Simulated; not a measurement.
{"formula": "Ca3Pd2", "space_group": "R-3", "property": "plasma frequency and Fermi velocity", "method": {"name": "r²SCAN", "program": "The DFT code and BoltzTraP2 26.3.1", "known_error": "In our tests on 28 metals, its plasma frequencies missed the measured ones by 13% in the median and were mostly too high, most of all in the magnets Fe and FeSn, at 1.7 and 2.6 times the measured."}, "notes": ["BoltzTraP2 interpolated the bands from 294 irreducible k-points. The sums over the Fermi surface are at 300 K, without spin–orbit coupling. The plasma frequency is Drude's, unscreened. All electrons are taken to have one mean free path λ, which isn't calculated. Correlations that make electrons heavier are left out."], "values": {"plasma_frequency_eV": 2.62, "rms_fermi_velocity_1e5_m_per_s": 4.27, "resistivity_times_mean_free_path_1e-16_ohm_m2": 32.9, "lowest_plasma_frequency_eV": 2.4, "highest_plasma_frequency_eV": 3.03, "resistivity_times_mean_free_path_along_best_axis_1e-16_ohm_m2": 27.1, "resistivity_times_mean_free_path_along_worst_axis_1e-16_ohm_m2": 36.9}, "structure": {"cell": {"a": 8.924, "c": 16.886}, "sites": [["Ca", "3a", 0, 0, 0], ["Ca", "6c", 0, 0, 0.2036], ["Ca", "18f", 0.0119, 0.2616, 0.5933], ["Pd", "18f", 0.0213, 0.6093, 0.5657]], "relaxed_in": "r²SCAN", "starting_structure": "a calculated one from the Materials Project"}, "ground_state": {"method": "r²SCAN", "program": "dft", "energy_above_hull_meV_per_atom": 0, "magnetic_order": "none"}, "notes_on_the_results": {"notes": ["The plasma frequency is 2.40 eV in the ab plane and 3.03 along c, with a root mean square of 2.62.", "The resistivity times λ is 36.9 × 10⁻¹⁶ Ω m² in the ab plane and 27.1 along c, with a harmonic mean of 32.9."]}, "run_times": {"this_property": ["r²SCAN single point with band energies, 5 runs (15 atoms, 5×5×5 k-mesh): from 11 s (bands at 40 k-points) to 27 s (bands at 320 k-points) on 16 vCPUs (AMD EPYC), summing to 1.7 min.", "BoltzTraP2, band interpolation and Boltzmann transport, 3 runs (15 atoms): from 2 s (7 bands, 40 irreducible k-points) to 3 s (8 bands, 294 irreducible k-points) on 4 vCPUs (AMD EPYC), summing to 7 s.", "Together these used 27 vCPU-minutes."]}}